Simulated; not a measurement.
{"formula": "Ca2MnH6", "space_group": "Fm-3m", "property": "Bader charges", "method": {"name": "r²SCAN, with Bader's analysis of the density", "program": "our DFT code", "known_error": "In our tests on over 100 crystals, our DFT code's and VASP's mean charges of an element differed by 0.01 e in the median, and by about 0.3 e at most, in perchlorates, where our DFT code's match a calculation with all the electrons."}, "notes": ["A Bader charge is not an oxidation state: in a salt it's usually smaller, and in an alloy it also counts how the atoms share the space.", "Our own script averages the atoms' charges, and gives any maximum of the density on a bond between two like atoms of a non-metal or metalloid to those atoms.", "The remaining notes are on the crystal's structure and ground state.", "r²SCAN can choose the wrong magnetic order, or give one to a crystal that really has none."], "caution": "The crystal's structure or ground state is in some doubt; see the notes after the results.", "values": {"mean_charges_e": {"Ca": 1.48, "Mn": 0.57, "H": -0.59}, "mean_basin_volumes_Å3": {"Ca": 12.9, "Mn": 11.3, "H": 8.6}}, "structure": {"cell": {"a": 7.077}, "sites": [["Ca", "8c", 0.25, 0.25, 0.25], ["Mn", "4a", 0, 0, 0], ["H", "24e", 0.2331, 0, 0]], "relaxed_in": "r²SCAN", "starting_structure": "a calculated one, made by putting other elements into a structure from the Materials Project or the Crystallography Open Database and relaxing it with the learned potential PET-OMat"}, "ground_state": {"method": "r²SCAN", "program": "our DFT code", "energy_above_hull_meV_per_atom": 0, "magnetic_order": "antiferromagnetic"}, "notes_on_the_results": {"notes": ["The remaining notes are on the crystal's structure and ground state.", "In its magnetic order, a distortion strains the crystal by up to 2.1% and shifts atoms by up to 0.04 Å, which is averaged out in the structure that is given.", "Without a U, the gap in r²SCAN of a compound with moments on an open d shell can be several times too narrow."]}, "run_times": {"this_property": ["Our DFT code, r²SCAN single point with Bader charges (18 atoms, 216 k-points, spin-polarised): 33 s on 4 vCPUs (Intel Xeon)."]}}